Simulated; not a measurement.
{"formula": "HfTi3N4", "space_group": "Cmmm", "property": "surface energy and work function", "of": {"face": "(2 0 1)", "termination": "HfTi3N4, with HfTi3N4 at 2.16 Å beneath it as cut"}, "method": {"name": "r²SCAN on a slab", "program": "dft", "known_error": "In our r²SCAN tests, work functions were 0.2 eV too low on average and up to 0.7 (37 faces of 16 crystals), and five elements' mean surface energies within 21% of measurement; compounds' are untested."}, "notes": ["The surface stress is rough: in our test on one face of a metal, it went from 0.8 to 1.9 N/m with the mesh and the thickness.", "The cut breaks 24.1 Ti–Ti (3.05 to 3.06 Å), 16.1 Hf–Ti (3.05 Å), 16.1 Ti–N (2.13 to 2.16 Å), 5.4 Hf–N (2.19 Å) and 2.7 Hf–Hf (3.06 Å) bonds per nm², for the two new faces together.", "The slab is bare and stoichiometric. A learned potential (PET-OMat) chose its cut and starting positions, from which r²SCAN relaxed it. A reconstruction may have been missed, and no other thickness was tried.", "The values leave out spin–orbit coupling."], "values": {"surface_energy_J_per_m2": 1.5, "work_function_eV": 2.51, "tensile_surface_stress_averaged_over_directions_N_per_m": 4.4, "outer_atoms_move_out_from_slab_middle_A": {"N": 0.05, "Ti": -0.15, "Hf": -0.03}}, "structure": {"cell": {"a": 6.098, "b": 8.631, "c": 3.06}, "sites": [["Hf", "2a", 0, 0, 0], ["Ti", "2b", 0.5, 0, 0], ["Ti", "4f", 0.25, 0.25, 0.5], ["N", "4h", 0.2571, 0, 0.5], ["N", "4i", 0, 0.2537, 0]], "relaxed_in": "r²SCAN", "starting_structure": "a calculated one from the Alexandria database", "slab": {"atoms": 40, "thickness_A": 10.8, "surface_cell": {"a": 6.11, "b": 6.11, "gamma": 89.9}}}, "ground_state": {"method": "r²SCAN", "program": "dft", "energy_above_hull_meV_per_atom": 31, "magnetic_order": "none"}, "run_times": {"this_property": ["The learned potential PET-OMat, first guess at the structure, which DFT may not use (8 atoms): 11 s on 4 vCPUs (AMD EPYC).", "The learned potential PET-OMat, screening and relaxations of candidate slabs, 3 runs (at most 112 atoms): from 22 s (1 face) to 2.2 min (13 faces) on 16 vCPUs (AMD EPYC), summing to 3.3 min.", "r²SCAN relaxation in a fixed cell (40 atoms, 36 k-points, cell with vacuum, 6 steps): 4 s on one H100 GPU.", "r²SCAN relaxation in a fixed cell, 3 runs (cell with vacuum): from 23 s (24 atoms, 72 k-points, 5 steps) to 97 s (48 atoms, 42 k-points, 6 steps) on 16 vCPUs (AMD EPYC), summing to 3.5 min.", "r²SCAN single point (40 atoms, 81 k-points, cell with vacuum): 3 s on one H100 GPU.", "r²SCAN single point, 2 runs (8 atoms): 44 s (2,592 k-points) and 47 s (2,511 k-points) on 4 vCPUs.", "r²SCAN single point, 5 runs: from 20 s (24 atoms, 162 k-points, cell with vacuum) to 3.8 min (48 atoms, 99 k-points, cell with vacuum) on 16 vCPUs (AMD EPYC), summing to 6.6 min.", "Together these used 3.7 vCPU-hours and 7 s of an H100.", "These runs were for 4 cuts of its faces together."]}}